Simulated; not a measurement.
{"formula": "Ba2Au4SnGe3", "space_group": "P-4m2", "property": "band gap", "method": {"name": "HSE06, without phonons or spin–orbit coupling", "program": "dft", "known_error": "In our tests HSE06 closed several narrow gaps, of up to 0.3 eV, and an optical one of 0.75 eV. A zero can also be false where the real crystal has a lower symmetry."}, "values": {"band_gap_eV": 0.0, "band_gap_with_spin_orbit_eV": null}, "structure": {"cell": {"a": 4.657, "c": 10.897}, "sites": [["Ba", "2g", 0, 0.5, 0.2409], ["Au", "1a", 0, 0, 0], ["Au", "1b", 0.5, 0.5, 0], ["Au", "2g", 0, 0.5, 0.6382], ["Sn", "1c", 0.5, 0.5, 0.5], ["Ge", "1d", 0, 0, 0.5], ["Ge", "2g", 0, 0.5, 0.8782]], "relaxed_in": "r²SCAN", "starting_structure": "a calculated one from the Alexandria database"}, "ground_state": {"method": "r²SCAN", "program": "dft", "energy_above_hull_meV_per_atom": 15, "band_gap_eV": 0.0, "band_gap_with_spin_orbit_eV": 0.0, "magnetic_order": "none"}, "notes_on_the_results": {"notes": ["HSE06 with spin–orbit coupling wasn't run, since so plain a metal would have no gap with it either."]}, "run_times": {"this_property": ["HSE06 single point with band energies (10 atoms, 64 k-points, bands at 8 k-points): 38 s on 16 vCPUs (AMD EPYC)."]}}